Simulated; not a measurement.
{"formula": "Hf4NiC2", "space_group": "Cmcm", "property": "Bader charges", "method": {"name": "r²SCAN, with Bader's analysis of the density", "program": "our DFT code", "known_error": "In our tests on over 100 crystals, our DFT code's and VASP's mean charges of an element differed by 0.01 e in the median, and by about 0.3 e at most, in perchlorates, where our DFT code's match a calculation with all the electrons."}, "notes": ["Sites are numbered by element in the order of the structure's list, and are given only where an element's atoms differ by 0.05 e or more.", "A Bader charge is not an oxidation state: in a salt it's usually smaller, and in an alloy it also counts how the atoms share the space.", "Our own script averages the atoms' charges, and gives any maximum of the density on a bond between two like atoms of a non-metal or metalloid to those atoms.", "Electrons between the atoms, as in an electride, count as an atom's unless the density has a maximum there.", "The values leave out spin–orbit coupling."], "values": {"mean_charges_e": {"Hf": 1.61, "Ni": -2.02, "C": -2.21}, "charges_of_unlike_sites_e": {"Hf1": 1.83, "Hf2": 1.32, "Hf3": 1.64}, "mean_basin_volumes_Å3": {"Hf": 13.9, "Ni": 21.4, "C": 14.3}}, "structure": {"cell": {"a": 3.3, "b": 10.964, "c": 11.675}, "sites": [["Hf", "4a", 0, 0, 0], ["Hf", "4c", 0, 0.4383, 0.25], ["Hf", "8f", 0, 0.2681, 0.6112], ["Ni", "4c", 0, 0.1122, 0.25], ["C", "8f", 0, 0.3643, 0.0595]], "relaxed_in": "r²SCAN", "starting_structure": "a calculated one from the Alexandria database"}, "ground_state": {"method": "r²SCAN", "program": "our DFT code", "energy_above_hull_meV_per_atom": 33, "magnetic_order": "none"}, "run_times": {"this_property": ["Our DFT code, r²SCAN single point with Bader charges (14 atoms, 450 k-points): 31 s on 16 vCPUs (Intel Xeon)."]}}